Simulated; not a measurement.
{"formula": "TiPtGa2", "space_group": "P4/mmm", "property": "optical response and colour of a metal", "method": {"name": "r²SCAN", "program": "dft", "known_error": "In our tests on 21 metals, its reflectance near 633 nm missed the measured one by 4 percentage points in the median, but by 19 to 28 in copper, TiN and AuAl₂, and in an earlier test by 38 in VN."}, "notes": ["The spectrum is that of independent particles, without local fields or spin–orbit coupling. The free electrons' damping isn't calculated, but taken as 0.1 eV. The transitions between bands are smeared by 0.1 eV, and their lifetimes, which would smooth peaks and dips, are left out.", "A reflectance is a flat surface's at normal incidence, and the colour is that of its mirror reflection in daylight. They and ε are means over polarisations. The film is free-standing and has that mean ε, and the sunlight is AM1.5G. The sphere is far smaller than the wavelength, and a value for a range is a mean over photon energy. The dip is the lowest clear local minimum from 390 to 750 nm, and its place is only rough.", "The lowest plasmon is taken as the first energy at which ε₁ rises through zero with an ε₂ under 2, or under 5 if that zero is sharp. The strongest peak of energy loss can lie far higher. Over 8 eV ε₁ often grazes zero, so the plasmon can be many eV wide, and another zero could have counted. Its energy hasn't been tested against measurement."], "values": {"unscreened_plasma_energy_of_free_electrons_eV": 5.11, "least_unscreened_plasma_energy_over_polarisations_eV": 4.67, "polarisation_of_plasmon_and_onset": "across c", "lowest_plasmon_eV": 16.4, "interband_onset_eV": null, "reflectance_percent": {"450 nm": 46, "550 nm": 52, "633 nm": 52, "650 nm": 52}, "permittivity_at_633_nm": {"ε1": 2.8, "ε2": 18}, "dip_in_reflectance": {"wavelength_nm": 390, "reflectance_percent": 42}, "interband_ε2": {"0.5 eV": 27, "0.75 eV": 40, "1 eV": 38, "1.25 eV": 27, "1.5 eV": 23, "2 eV": 18, "3 eV": 14, "5 eV": 10}, "colour_CIELAB": {"L*": 77, "a*": -1, "b*": 6, "C*": 6}, "sunlight_absorbed_by_an_opaque_piece_percent": 43, "daylight_through_a_10_nm_film_percent": 25, "width_of_hyperbolic_range_eV": 0.0, "absorption_of_a_small_sphere_in_water_um2_per_um3": {"400 to 700 nm": 15, "700 to 1350 nm": 4.9}, "mean_interband_ε2_from_800_to_2500_nm": 32}, "structure": {"cell": {"a": 3.959, "c": 3.852}, "sites": [["Ti", "1a", 0, 0, 0], ["Pt", "1c", 0.5, 0.5, 0], ["Ga", "2e", 0, 0.5, 0.5]], "relaxed_in": "r²SCAN", "starting_structure": "a calculated one from the Alexandria database"}, "ground_state": {"method": "r²SCAN", "program": "dft", "energy_above_hull_meV_per_atom": 78, "magnetic_order": "none"}, "notes_on_the_results": {"notes": ["The free electrons' plasma energy is 5.11 eV (5.3 across c and 4.7 along c). The plasmon is given for light polarised across c, where the crystal conducts best. That polarisation's ε₁ first rises through zero at 2.53 eV, but with an ε₂ of 12 that is too damped to count as a plasmon. The lowest zero that is sharp, or has little loss, is the plasmon at 16.40 eV.", "Up to 8 eV, the mean ε₂ of the transitions between bands has local peaks of 39 at 0.8 eV, 21 at 4.0 eV and 8.3 at 7.1 eV. For light polarised across c, the ε₂ of the transitions between bands is already over 1 at 0.3 eV, the lowest energy that is looked at, so no onset is given. A clear window, in which it stays under 1 just above the plasmon, is looked for only where the plasmon lies under 5 eV.", "At 633 nm, by axis, ε is −2.0 + 17i across c and 13 + 21i along c. Depending on the polarisation, it reflects 54% across c and 49% along c, a contrast of 5 points.", "Between 0.5 and 5 eV, a small sphere of it in water absorbs with its most prominent peak at 3.04 eV, where its cross-section for each volume is 19 μm² per μm³ and ε is 2.5 + 10i for the polarisation that absorbs most. By 5 eV that cross-section has risen further, to 50. The sphere's plasmon needs ε₁ near −3.5 and a small ε₂.", "From 0.83 eV to 2.52 eV, ε₁ is negative for one polarisation and positive for another, and that is the widest of several such stretches. But to count as hyperbolic it has to be larger in size than ε₂ in both, and no such range is 0.05 eV wide. Within that stretch it comes nearest at 1.20 eV, where ε is −17 + 33i across c and 13 + 25i along c."]}, "run_times": {"this_property": ["r²SCAN single point with independent-particle optics (4 atoms, 972 k-points, 60 bands, k·p interpolation between the k-points): 50 s on 4 vCPUs (AMD EPYC)."]}}